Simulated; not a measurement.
{"formula": "TcSi", "space_group": "P2_13", "property": "optical response and colour of a metal", "method": {"name": "r²SCAN", "program": "dft", "known_error": "In our tests on 21 metals, its reflectance near 633 nm missed the measured one by 4 percentage points in the median, but by 19 to 28 in copper, TiN and AuAl₂, and in an earlier test by 38 in VN."}, "notes": ["The spectrum is that of independent particles, without local fields or spin–orbit coupling. The free electrons' damping isn't calculated, but taken as 0.1 eV. The transitions between bands are smeared by 0.1 eV, and their lifetimes, which would smooth peaks and dips, are left out.", "A reflectance is a flat surface's at normal incidence, and the colour is that of its mirror reflection in daylight. They and ε are means over polarisations. The film is free-standing and has that mean ε, and the sunlight is AM1.5G. The sphere is far smaller than the wavelength, and a value for a range is a mean over photon energy. The dip is the lowest clear local minimum from 390 to 750 nm, and its place is only rough.", "The lowest plasmon is taken as the first energy at which ε₁ rises through zero with an ε₂ under 2, or under 5 if that zero is sharp. The strongest peak of energy loss can lie far higher. Over 8 eV ε₁ often grazes zero, so the plasmon can be many eV wide, and another zero could have counted. Its energy hasn't been tested against measurement."], "values": {"unscreened_plasma_energy_of_free_electrons_eV": 3.22, "lowest_plasmon_eV": 23.54, "interband_onset_eV": null, "reflectance_percent": {"450 nm": 47, "550 nm": 51, "633 nm": 49, "650 nm": 50}, "permittivity_at_633_nm": {"ε1": 8.8, "ε2": 20}, "dip_in_reflectance": {"wavelength_nm": 400, "reflectance_percent": 40}, "interband_ε2": {"0.5 eV": 32, "0.75 eV": 48, "1 eV": 50, "1.25 eV": 16, "1.5 eV": 13, "2 eV": 19, "3 eV": 14, "5 eV": 9.9}, "colour_CIELAB": {"L*": 75, "a*": 0, "b*": 3, "C*": 3}, "sunlight_absorbed_by_an_opaque_piece_percent": 48, "daylight_through_a_10_nm_film_percent": 22, "absorption_of_a_small_sphere_in_water_um2_per_um3": {"400 to 700 nm": 11, "700 to 1350 nm": 5.6}, "mean_interband_ε2_from_800_to_2500_nm": 33}, "structure": {"cell": {"a": 4.745}, "sites": [["Tc", "4a", 0.1153, 0.1153, 0.1153], ["Si", "4a", 0.4051, 0.4051, 0.4051]], "relaxed_in": "r²SCAN", "starting_structure": "a calculated one from the Materials Project"}, "ground_state": {"method": "r²SCAN", "program": "dft", "energy_above_hull_meV_per_atom": 0, "magnetic_order": "none"}, "notes_on_the_results": {"notes": ["The mean ε₁ first rises through zero at 0.45 eV, but with an ε₂ of 42 that is too damped to count as a plasmon. The lowest zero that is sharp, or has little loss, is the plasmon at 23.54 eV.", "Up to 8 eV, the mean ε₂ of the transitions between bands has local peaks of 59 at 0.9 eV, 22 at 2.2 eV and 15 at 6.8 eV. It is already over 1 at 0.3 eV, the lowest energy that is looked at, so no onset is given. A clear window, in which it stays under 1 just above the plasmon, is looked for only where the plasmon lies under 5 eV.", "Between 0.5 and 5 eV, a small sphere of it in water absorbs with its most prominent peak at 4.86 eV, where its cross-section for each volume is 34 μm² per μm³ and ε is 3.4 + 11i. The sphere's plasmon needs ε₁ near −3.5 and a small ε₂."]}, "run_times": {"this_property": ["r²SCAN single point with independent-particle optics (8 atoms, 9×9×9 k-mesh, 54 empty bands): 2.8 min on 4 vCPUs (AMD EPYC)."]}}